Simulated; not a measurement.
{"formula": "Rb2NaBiF6", "space_group": "Fm-3m", "property": "relaxed structure and formation energy", "method": {"name": "r²SCAN", "program": "dft", "known_error": "On oxides and halides in our tests, it missed measured formation enthalpies by 0.07 eV per atom and volumes by 1% on average. Its competing phases and elements may have used any of our builds. Put on one zero, their energies agreed within 0.13 meV per atom in nine of ten, but about one magnetic run in fifty ended in another state."}, "notes": ["The values with spin–orbit coupling rest on a further run, with no atom moved. All the others leave it out. In our tests on four compounds of Pb, formation energies lay 0.12 eV per atom below measured enthalpies on average without the coupling, and 0.03 below with it.", "The hull is built from a list of measured and predicted phases of these elements, in the same method. Most of those were relaxed by a learned potential and then loosely by DFT, which in a few left the potential's cell as it was.", "Without spin–orbit coupling, which lowers free atoms of Tl, Pb, Bi and Po, the cohesive energy is too high.", "The formation energy is relative to bcc Rb, bcc Na, rhombohedral Bi and F₂ molecules.", "Our list of phases has no other structure of this formula, so none was compared.", "Without spin–orbit coupling, the gap in r²SCAN of a compound of Pb, Bi or Po can be far wider than the real one, as it is in PbTe and Bi₂Te₃.", "With spin–orbit coupling a gap in r²SCAN is usually too narrow, so it needn't be nearer the real one than the gap without."], "caution": "Some of these results are doubtful; see the notes after them.", "structure": {"cell": {"a": 8.983}, "sites": [["Rb", "8c", 0.25, 0.25, 0.25], ["Na", "4a", 0, 0, 0], ["Bi", "4b", 0.5, 0.5, 0.5], ["F", "24e", 0.2496, 0, 0]], "relaxed_in": "r²SCAN", "before_relaxation": {"source": "a measured one from the Crystallography Open Database", "space_group": "Fm-3m", "cell": {"a": 9.003}, "sites": [["Rb", "8c", 0.25, 0.25, 0.25], ["Na", "4a", 0, 0, 0], ["Bi", "4b", 0.5, 0.5, 0.5], ["F", "24e", 0.26, 0, 0]]}}, "values": {"formation_energy_eV_per_atom": -2.835, "energy_above_hull_meV_per_atom": 16, "cohesive_energy_eV_per_atom": 3.85, "band_gap_eV": 5.53, "gap_is_direct": false, "least_direct_gap_eV": 5.61, "density_g_per_cm3": 4.74, "volume_Å3_per_atom": 18.12, "magnetic_order": "none", "formation_energy_with_spin_orbit_eV_per_atom": -2.777, "band_gap_with_spin_orbit_eV": 4.46, "least_direct_gap_with_spin_orbit_eV": 4.68, "dimensions_of_bonding": 3, "is_polar": false, "nearest_neighbours_Å": {"Na–F": 2.24, "Bi–F": 2.25, "Rb–F": 3.18}, "neighbours": {"Rb": "12 F at 3.18 Å [RbF₁₂ cuboctahedron]", "Na": "6 F at 2.24 Å [NaF₆ octahedron]", "Bi": "6 F at 2.25 Å [BiF₆ octahedron]", "F": "1 Na at 2.24 Å, 1 Bi at 2.25 Å and 4 Rb at 3.18 Å"}, "shortest_distances_of_other_pairs_Å": {"Rb–Na": 3.89, "Rb–Bi": 3.89}, "lowest_mixture_of_other_formulas": [{"formula": "Rb2BiF5", "space_group": "Pnma", "share_of_atoms": 0.8, "formation_energy_eV_per_atom": -2.826, "structure_is_from": "Alexandria"}, {"formula": "NaF", "space_group": "Fm-3m", "share_of_atoms": 0.2, "formation_energy_eV_per_atom": -2.951, "structure_is_from": "the Materials Project"}], "energy_above_that_mixture_meV_per_atom": 16}, "measured": ["Measured at an unlisted temperature: a = 9.003 Å (Comptes Rendus Hebdomadaires des Seances de l'Academie des Sciences, Serie C, Sciences Chimiques 274, 864, 1972; COD 1525836). The relaxed volume is 0.7% smaller. In the measured cell, the relaxed fractional coordinates put every atom within 0.10 Å of its measured place. One Na atom's 6 nearest F in the measured crystal lie at a mean of 2.34 Å, and in the relaxed one the same atoms lie at a mean of 2.24 Å. One Bi atom's 6 nearest F in the measured crystal lie at a mean of 2.16 Å, and in the relaxed one the same atoms lie at a mean of 2.25 Å. Either the calculation or the measurement may be at fault, since published coordinates are often much less sure than the cell.", "Measured: volume 18.24 Å³/atom (diffraction)."], "notes_on_the_results": {"notes": ["A learned potential took the relaxation's first steps, and DFT finished it. Its relaxation looked for no distortion of lower symmetry, except any that an order of spins or orbitals brings. A separate calculation of its harmonic phonons, in the same method, gave an imaginary mode. That may mean that the crystal would distort at 0 K. These values are for the structure as given.", "Through its 6 F, Na shares corners with 6 Bi. Through its 6 F, Bi shares corners with 6 Na. That count leaves out Rb.", "The relaxed crystal is itself among the listed phases, one from the Materials Project, and the Materials Project or the COD lists a sample in its space group.", "No moments survive from a start with parallel spins.", "The band gap is indirect, from W to L. The least direct gap lies at L."]}, "run_times": {"relaxation_and_ground_state": ["r²SCAN single point, 3 runs (10 atoms): from 6 s (6×6×6 k-mesh) to 8 s (4×4×4 k-mesh, spin-polarised) on 4 vCPUs (Intel Xeon), summing to 20 s.", "r²SCAN relaxation (10 atoms, 4×4×4 k-mesh, 4 steps): 7 s on 4 vCPUs (Intel Xeon).", "r²SCAN single point with band energies, 2 runs (10 atoms, 4×4×4 k-mesh): 9 s (bands at 25 k-points) and 17 s (bands at 33 k-points) on 4 vCPUs (Intel Xeon).", "r²SCAN+SOC single point with band energies (10 atoms, 3×3×3 k-mesh, bands at 10 k-points): 14 s on 4 vCPUs (Intel Xeon).", "r²SCAN+SOC single point with band energies (10 atoms, 3×3×3 k-mesh, with a search for the band edges over many further k-points): 4 s on 16 vCPUs (Intel Xeon).", "Together these used 5.5 vCPU-minutes."]}}